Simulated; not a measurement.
{"formula": "Ac2Zn6Si3", "space_group": "P-62m", "property": "Bader charges", "method": {"name": "r²SCAN, with Bader's analysis of the density", "program": "our DFT code", "known_error": "In our tests on over 100 crystals, our DFT code's and VASP's mean charges of an element differed by 0.01 e in the median, and by about 0.3 e at most, in perchlorates, where our DFT code's match a calculation with all the electrons."}, "notes": ["Sites are numbered by element in the order of the structure's list, and are given only where an element's atoms differ by 0.05 e or more.", "A Bader charge is not an oxidation state: in a salt it's usually smaller, and in an alloy it also counts how the atoms share the space.", "Our own script averages the atoms' charges, and gives any maximum of the density on a bond between two like atoms of a non-metal or metalloid to those atoms.", "Electrons between the atoms, as in an electride, count as an atom's unless the density has a maximum there.", "The values leave out spin–orbit coupling."], "values": {"mean_charges_e": {"Ac": 1.57, "Zn": -0.03, "Si": -0.99}, "charges_of_unlike_sites_e": {"Zn1": -0.11, "Zn2": 0.05}, "mean_basin_volumes_Å3": {"Ac": 24.9, "Zn": 16.6, "Si": 22.3}}, "structure": {"cell": {"a": 7.706, "c": 4.208}, "sites": [["Ac", "2c", "1/3", "2/3", 0], ["Zn", "3f", 0.1867, 0, 0], ["Zn", "3g", 0.7033, 0, 0.5], ["Si", "3g", 0.3636, 0, 0.5]], "relaxed_in": "r²SCAN", "starting_structure": "a calculated one from the Open Quantum Materials Database"}, "ground_state": {"method": "r²SCAN", "program": "our DFT code", "energy_above_hull_meV_per_atom": 12, "magnetic_order": "none"}, "run_times": {"this_property": ["Our DFT code, r²SCAN single point with Bader charges (11 atoms, 588 k-points): 87 s on 4 vCPUs (Intel Xeon)."]}}